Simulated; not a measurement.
{"formula": "RbK2SbBr8", "space_group": "P-1", "property": "orbital make-up of the electronic states", "method": {"name": "r²SCAN+rVV10, with Löwdin's projections of the states", "program": "our DFT code", "known_error": "In our tests on 61 crystals, our DFT code and VASP agreed within 0.05 eV on a centre and 1 point on a share nine times in ten, but another choice of orbitals often changes a share by 10 to 60% of itself, and typically moves a centre by 0.1 eV, or by 0.3 for an early metal's d and 0.7 for a metal's p."}, "notes": ["Our DFT code projects the states on free atoms' orbitals, made orthogonal by Löwdin's method, and our own script averages over energy, so counts and shares are approximate.", "A shell's centre is the mean energy of the middle 80% of its filled states, over all its element's atoms, and its marks are the means around their 10% and 90% points. Its count includes its share of the bonds, so a formally empty shell has one too.", "Energies are from the valence-band top, and states are counted down to −17 eV. A shell may have gaps between its marks, so its centre is a mean and needn't be a level. Weight in a distant band can pull a mark far out, and the centre too.", "The shares of the highest filled and the lowest empty state are means over any states that are degenerate with them. Those within 0.3 eV can differ, since a flatter band nearby can outweigh that state.", "The rest of the states lies in shells that aren't named, such as most elements' outer s, or in no orbital, as between the atoms. Most metals' empty p shells aren't projected on, so their neighbours' counts and shares take in part of that weight.", "These states are calculated without spin–orbit coupling, which would split Br 4p, Rb 4p and Sb 5p."], "caution": "The crystal's structure or ground state is in some doubt; see the notes after the results.", "structure": {"cell": {"a": 6.269, "b": 7.271, "c": 9.909, "alpha": 86.08, "beta": 83.99, "gamma": 67.07}, "sites": [["Rb", "1a", 0, 0, 0], ["K", "2i", 0.1717, 0.4466, 0.2396], ["Sb", "1b", 0, 0, 0.5], ["Br", "2i", 0.2134, 0.2305, 0.5433], ["Br", "2i", 0.2553, 0.722, 0.6707], ["Br", "2i", 0.3075, 0.3106, 0.9365], ["Br", "2i", 0.2966, 0.8526, 0.2934]], "relaxed_in": "r²SCAN+rVV10", "starting_structure": "a calculated one from the Alexandria database"}, "values": {"filled_shells": {"Rb 4p": {"electrons_per_atom": 6.0, "centre_eV": -9.83, "lower_mark_eV": -9.9, "upper_mark_eV": -9.7}, "K 3p": {"electrons_per_atom": 6.0, "centre_eV": -12.39, "lower_mark_eV": -12.5, "upper_mark_eV": -12.3}, "Sb 5s": {"electrons_per_atom": 1.5, "centre_eV": -9.83, "lower_mark_eV": -15.4, "upper_mark_eV": -6.0}, "Sb 5p": {"electrons_per_atom": 2.4, "centre_eV": null, "lower_mark_eV": null, "upper_mark_eV": -3.4}, "Br 4p": {"electrons_per_atom": 5.4, "centre_eV": -1.64, "lower_mark_eV": -3.8, "upper_mark_eV": -0.5}}, "shares_within_0.3_eV_of_the_valence_band_top_percent": {"Br 4p": 94, "Sb 5s": 2, "Sb 5p": 1, "the rest": 2}, "shares_within_0.3_eV_of_the_conduction_band_bottom_percent": {"Br 4p": 76, "Sb 5s": 22, "the rest": 2}, "shares_of_the_highest_filled_state_percent": {"Br 4p": 97, "Sb 5s": 2, "the rest": 1}, "shares_of_the_lowest_empty_state_percent": {"Br 4p": 71, "Sb 5s": 22, "the rest": 8}}, "ground_state": {"method": "r²SCAN+rVV10", "program": "our DFT code", "energy_above_hull_meV_per_atom": 74, "magnetic_order": "none"}, "notes_on_the_results": {"notes": ["Part of Sb 5p lies far down, among the s bands, which pull its lower mark down to −14.6 eV, and can pull its centre too, which comes out at −6.00 eV, so neither is given as a value.", "The highest energy at which Rb 4p holds most of the states is −9.72 eV, and the next band begins 0.65 eV above that. The highest energy at which K 3p holds most of the states is −12.22 eV, and the next band begins 2.30 eV above that.", "The remaining notes are on the crystal's structure and ground state.", "At its size, the gap in r²SCAN+rVV10 is typically 20 to 40% too narrow, by our tests, and can be under half the real one."]}, "run_times": {"this_property": ["Our DFT code, r²SCAN+rVV10 single point with density of states (12 atoms, 75 k-points, 540-point k-mesh for the density of states): 30 s on 16 vCPUs (AMD EPYC)."]}}